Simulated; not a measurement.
{"series": "Adatoms on Cu(100) with Ru in a quarter of its top layer", "what_changes": "the adatom", "about": "These values are gathered from the members' own records, and the series may have further members that aren't given here. A pair of members is compared in the methods that have both. The methods disagree on it if two put it in opposite orders, each by more than any stated margin, and it's otherwise too close to tell if one is within that margin. Signs are counted likewise. A percentage is null where the mean size is within the margin. Agreement between methods doesn't show that they're right.", "quantities": [{"quantity": "barrier for hopping, in the easiest direction, in eV", "methods_and_checks": ["Plane-wave PAW in the DFT code. Sites and paths were searched on a learned potential that was corrected to each member's first method, and were converged in every semilocal one, while any hybrid's values are single points. A barrier for hopping is the highest saddle on the lowest route that was found from the adatom's lowest site to a copy of it, less that site's energy. On flat faces, mostly of metals, r²SCAN+rVV10's barriers have a median error of 26% against 87 measurements, which misses our mark of 20%. No strained, capped, alloyed or partly covered metal was among them."], "members": [{"member": "Co", "note": "Its own record lists a doubt.", "PBEsol": 1.149, "r²SCAN+rVV10": 0.715, "RPBE": 1.005}, {"member": "Cu", "note": "Its own record lists a doubt.", "PBEsol": 0.625, "r²SCAN+rVV10": 0.583, "RPBE": 0.553}, {"member": "Ru", "note": "Its own record lists a doubt.", "PBEsol": 1.119, "r²SCAN+rVV10": 0.956, "RPBE": 1.013}], "agreement": {"margin": 0.02, "all methods": {"on_each_member's_sign": {"agree": 3, "disagree": 0}, "on_each_pair's_order": {"agree": 2, "disagree": 1}}, "r²SCAN+rVV10 against PBEsol": {"on_each_member's_sign": {"agree": 3, "disagree": 0}, "on_each_pair's_order": {"agree": 2, "disagree": 1}, "mean_difference": -0.213, "mean_absolute_difference_as_percent_of_the_mean_size": 22.1, "mean_absolute_difference_in_changes_between_members_as_percent_of_their_mean_size": 74.8}, "RPBE against PBEsol": {"on_each_member's_sign": {"agree": 3, "disagree": 0}, "on_each_pair's_order": {"agree": 2, "disagree": 0, "too_close_to_tell": 1}, "mean_difference": -0.107, "mean_absolute_difference_as_percent_of_the_mean_size": 11.1, "mean_absolute_difference_in_changes_between_members_as_percent_of_their_mean_size": 13.7}}}, {"quantity": "barrier for exchange with a surface atom, in eV", "methods_and_checks": ["Plane-wave PAW in the DFT code. Sites and paths were searched on a learned potential that was corrected to each member's first method, and were converged in every semilocal one, while any hybrid's values are single points. In an exchange the adatom takes a surface atom's place, and that atom becomes the adatom. On flat faces, mostly of metals, r²SCAN+rVV10's barriers have a median error of 26% against 87 measurements, which misses our mark of 20%. No strained, capped, alloyed or partly covered metal was among them."], "members": [{"member": "Co", "note": "Its own record lists a doubt.", "RPBE": 0.687}, {"member": "Cu", "note": "Its own record lists a doubt.", "PBEsol": 0.812, "r²SCAN+rVV10": 0.808, "RPBE": 0.659}, {"member": "W", "note": "Its own record lists a doubt, and the adatom is only metastable on the surface. A rearranged structure has an adsorption energy of -8.28 eV in PBEsol.", "PBEsol": 0.347, "r²SCAN+rVV10": 0.345, "RPBE": 0.307}], "agreement": {"margin": 0.02, "all methods": {"on_each_member's_sign": {"agree": 2, "disagree": 0}, "on_each_pair's_order": {"agree": 1, "disagree": 0}}, "PBEsol against RPBE": {"on_each_member's_sign": {"agree": 2, "disagree": 0}, "on_each_pair's_order": {"agree": 1, "disagree": 0}, "mean_difference": 0.0965, "mean_absolute_difference_as_percent_of_the_mean_size": 20.0, "mean_absolute_difference_in_changes_between_members_as_percent_of_their_mean_size": 32.1}, "r²SCAN+rVV10 against RPBE": {"on_each_member's_sign": {"agree": 2, "disagree": 0}, "on_each_pair's_order": {"agree": 1, "disagree": 0}, "mean_difference": 0.0935, "mean_absolute_difference_as_percent_of_the_mean_size": 19.4, "mean_absolute_difference_in_changes_between_members_as_percent_of_their_mean_size": 31.5}}}, {"quantity": "adsorption energy, in eV", "methods_and_checks": ["Plane-wave PAW in the DFT code. Sites and paths were searched on a learned potential that was corrected to each member's first method, and were converged in every semilocal one, while any hybrid's values are single points. An adsorption energy is from the clean slab and the free atom, and is negative where the atom binds. Against 26 measured adsorption energies of metal atoms, nearly all on metals, r²SCAN+rVV10's median error is 26% (0.53 eV; always guessing the measured median gives 15%), and it binds too strongly in 21. That misses our mark of 10%."], "members": [{"member": "Co", "note": "Its own record lists a doubt.", "PBEsol": -4.521, "r²SCAN+rVV10": -3.829, "RPBE": -3.345}, {"member": "Cu", "note": "Its own record lists a doubt.", "PBEsol": -3.644, "r²SCAN+rVV10": -3.611, "RPBE": -2.742}, {"member": "Mo", "note": "Its own record lists a doubt, and the adatom is only metastable on the surface. A rearranged structure has an adsorption energy of -6.11 eV in PBEsol.", "PBEsol": -5.11, "r²SCAN+rVV10": -4.029, "RPBE": -3.876}, {"member": "Ru", "note": "Its own record lists a doubt.", "PBEsol": -5.633, "r²SCAN+rVV10": -4.72, "RPBE": -4.239}, {"member": "W", "note": "Its own record lists a doubt, and the adatom is only metastable on the surface. A rearranged structure has an adsorption energy of -8.28 eV in PBEsol.", "PBEsol": -6.466, "r²SCAN+rVV10": -5.502, "RPBE": -5.132}], "agreement": {"margin": 0.02, "all methods": {"on_each_member's_sign": {"agree": 5, "disagree": 0}, "on_each_pair's_order": {"agree": 10, "disagree": 0}}, "r²SCAN+rVV10 against PBEsol": {"on_each_member's_sign": {"agree": 5, "disagree": 0}, "on_each_pair's_order": {"agree": 10, "disagree": 0}, "mean_difference": 0.737, "mean_absolute_difference_as_percent_of_the_mean_size": 14.5, "mean_absolute_difference_in_changes_between_members_as_percent_of_their_mean_size": 35.1}, "RPBE against PBEsol": {"on_each_member's_sign": {"agree": 5, "disagree": 0}, "on_each_pair's_order": {"agree": 10, "disagree": 0}, "mean_difference": 1.21, "mean_absolute_difference_as_percent_of_the_mean_size": 23.8, "mean_absolute_difference_in_changes_between_members_as_percent_of_their_mean_size": 16.9}}}]}